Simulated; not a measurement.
{"defect": "a vacancy of Si", "place": "4.4 Å into the Si from interface 1, the upper (110) face of Si under SiO₂", "stack": "HfO₂/SiO₂ on Si(110)", "series": ["the Si vacancy in a stack of HfO₂/SiO₂ on Si(110), by its depth at interface 1, the upper (110) face of Si under SiO₂"], "model": "The clean cell has 290 atoms and is 10.9 × 11.5 Å in the plane. It repeats 15 Å of Si, 5 Å of amorphous SiO₂, 10 Å of amorphous HfO₂ and 5 Å of amorphous SiO₂, with no vacuum. The cell is a periodic stack of 15 Å of Si(110), at its own r²SCAN lattice in the plane, and 10 Å of amorphous HfO₂, of about 8.9 g/cm³, with 5 Å of amorphous SiO₂ between them on each side. The channel's two faces have 20 Si–O and 4 Si–H bonds. The film has just enough oxygen to close every shell. The learned potentials NEP89 and PET-MAD melted the film and cooled it over about 160 ps, with restraints that kept the faces' chosen bonds, the layers and a small dipole, and kept it from crystallising. It was chosen from several such quenches for a clean gap and a weak field in the channel, in r²SCAN. r²SCAN made and undid 24 defects in it, to let it settle, and relaxed its atoms and its period. A real interface has many local structures, and this is only one model.", "method": "Plane-wave PAW DFT in our DFT code, with waves that fade out about a cutoff of 510 eV and end at 561, the one k-point (¼, ¼, ¼) and 0.01 eV of Gaussian smearing. The meta-GGA r²SCAN and the screened hybrid HSE06 each relaxed all the atoms, at a fixed lattice. The learned potential PET-MAD, which knows no charge, relaxed 68 starts near this site and proposed 32 forms. Rough neutral single points, and then the relaxed states' orbitals, suggested which charges could be stable with the Fermi level between about -0.3 and 1.4 eV on HSE06's scale below. No charge past ±4 was tried, nor past ±2 in a cell that differs from the clean one only by an O atom or an added H. r²SCAN relaxed the likeliest forms, and some that were built by rule, with the charge +4, +3, +2, +1, 0, −1, −2, −3 or −4. In each charge that it held, it also relaxed any new form among the lowest two that another learned potential found from those forms and 32 or more distortions. That search had two rounds, whose starts and forms are counted together, repeats included. The second had more and other distortions, and handed up to twice as many forms to r²SCAN. HSE06 relaxed the lowest of them and further starts, with the charge +2, +1, 0, −1, −2 or −3. Each charge's lowest state was then solved again, in every functional, with a free spin and a search for lower electronic states. A charge counts only if it stays at the defect. Its periodic images are removed by this study's own solution of Komsa and Pasquarello's model, with a Gaussian charge and a fitted dipole between layers of calculated permittivity, lined up at the far atoms. As a check, HSE06 relaxed each state again in a cell of twice the area, without that search. A layer's band edges are calculated apart, in the same functional on a k-mesh, and lined up by the potential at its inner atoms. They are the bulk material's, and lack a thin layer's confinement, though a monolayer's are those of the lone sheet. A crystal's have r²SCAN's shift from spin–orbit coupling, which nothing else has, and a glass's lie in the tails of its bands. No energy has vibrations or temperature.", "known_errors": "Against 10 measured levels of dangling bonds at Si and SiC under SiO₂, HSE06 was 0.58 eV off on average (28% of the gap). That failed our check, as it did no better between like cases than predicting no change. On Si its +1/0 levels were on average 0.31 eV too low (28%), and its 0/−1 levels 0.13 eV too high (12%). On SiC those of a C adatom over a second-layer C, which may not be the measured centre, were 2.01 eV too high (62%). Against 46 measured levels of main-group defects in bulk crystals, placed in the middle of such stacks' channels, HSE06 gave a value for 43, and was 0.13 eV off on average (7% of the gap). That missed our marks, but beat predicting no change between like cases. Against 24 measured levels of transition metals placed likewise, HSE06 was 0.18 eV off on average (13% of the gap). That passed our check. Against 9 measured levels in insulators, which are less surely assigned, HSE06 gave a value for 7, and was 0.54 eV off on average (8% of the insulator's calculated gap), mostly too low. That missed our marks, but beat predicting no change between like cases. Against 36 measured valence offsets at insulators, HSE06 was 0.73 eV off on average (36% of their size), mostly too low. That missed our marks, but beat predicting no change between like cases. HSE06's isotropic hyperfine couplings were a median of 22% from 9 measured ones. That missed our marks, but beat predicting no change between like cases. This stack's HSE06 barrier for holes from Si into amorphous SiO₂, as a mean over its interfaces, is 0.91 eV (20%) under the median of 4 laboratories' measurements. This stack's HSE06 barrier for holes from amorphous HfO₂ into amorphous SiO₂, as a mean over its interfaces, is 0.26 eV (25%) under the median of 2 laboratories' measurements. This stack's HSE06 barrier for electrons from the valence edge of Si into amorphous SiO₂, as a mean over its interfaces, is 0.33 eV (8%) under the median of 2 laboratories' measurements. A 4×4 k-mesh moved r²SCAN's formation energies of seven defects by up to 0.03 eV (about 1%) in a stack on Si that is 12 Å wide, and a Si vacancy's by 0.18 eV (about 5%) in one of 11 Å. The search for forms had one round unless the method says two, and it can miss a lower one, above all in a glass. After one round, a harder search put some charge over 0.1 eV lower in r²SCAN in 18 of 70 random defects, by 0.55 eV on average (19% of those formation energies) and up to 1.3. After two, a third round did so in 8 of 50 others, by 0.47 eV on average (23% of those formation energies) and up to 1.0. A state with fewer than two unpaired electrons had our DFT code's light search for lower electronic states, and its standard one lowered none of 180 such states. In 139 defects, VASP's r²SCAN levels on the same structures differed by 0.02 eV on average (0.8% of the first layer's HSE06 gap).", "notes": ["In r²SCAN charge +1 lies 0.43 eV lower, by its relaxation alone, once the defect has moved to a site nearby, which isn't counted here.", "In r²SCAN charge 0 lies 0.47 eV lower, by its relaxation alone, once the defect has moved to a site nearby, which isn't counted here.", "In r²SCAN charge −2 lies 0.54 eV lower, by its relaxation alone, once the defect has moved to a site nearby, which isn't counted here.", "At a level outside the gap of Si, one of the two charges would in time give its carrier to those bands. It stays at the defect here, since this thin cell's gap is wider or its own atoms hold it."], "conventions": "Edges, levels and orbitals count from each functional's own valence edge of Si, where that layer comes nearest to the defect. A formation energy has the Fermi level there, and exchanges atoms with Si. A solid element has its r²SCAN structure, a dense k-mesh, and no spin unless it's Cr, Mn, Fe, Co or Ni. Atoms keep their numbers in the clean stack. The near atoms' places count from the defect's centre, with z across the layers. Each is at its periodic image nearest that, so a bond may cross the cell's edge. An IAO charge is an atom's charge in our DFT code's intrinsic atomic orbitals. A distortion includes any shift of whole layers against each other, which so small a cell can exaggerate.", "the_site_in_the_clean_stack_in_HSE06": {"atoms": [{"atom": "Si66", "bonds_angstrom": ["Si 2.335", "Si 2.356", "Si 2.366", "Si 2.374"], "bond_angles_degrees": [106.0, 107.3, 107.5, 110.1, 111.4, 114.5], "iao_charge": 0.01}], "distances_between_its_neighbours_angstrom": [3.75, 3.8, 3.82, 3.86, 3.88, 3.99]}, "band_edges_eV": {"HSE06": {"Si": {"valence": 0.0, "conduction": 1.13}, "amorphous SiO₂": {"valence": -3.55, "conduction": 3.92}, "amorphous HfO₂": {"valence": -2.87, "conduction": 2.69}}, "HISS": {"Si": {"valence": 0.0, "conduction": 1.41}, "amorphous SiO₂": {"valence": -4.06, "conduction": 4.48}, "amorphous HfO₂": {"valence": -3.25, "conduction": 3.11}}, "TASK": {"Si": {"valence": 0.0, "conduction": 1.0}, "amorphous SiO₂": {"valence": -3.38, "conduction": 5.12}, "amorphous HfO₂": {"valence": -2.61, "conduction": 2.71}}, "r²SCAN": {"Si": {"valence": 0.0, "conduction": 0.76}, "amorphous SiO₂": {"valence": -2.97, "conduction": 3.39}, "amorphous HfO₂": {"valence": -2.38, "conduction": 2.07}}, "G₀W₀ from HSE06, in the bulk crystal, on HSE06's scale, with no like correction to the defect's levels": {"known_error": "G₀W₀'s edges aren't shown to be better than the hybrids'. It has no vertex terms or vibrations, its gap of Si is 1.41 eV, or 26% over the 1.12 measured at room temperature, and a start from r²SCAN made seven crystals' gaps 6 to 15% narrower.", "Si": {"valence": -0.55, "conduction": 0.86}}}, "lowest held charges as the Fermi level rises through the gap of Si": {"HSE06": ["+1", "0", "−1", "−2"], "HISS": ["+1", "0", "−1", "−2"], "TASK": ["0", "−1", "−2"], "r²SCAN": ["0", "−1", "−2"]}, "charge_transition_levels": [{"charges": "+2/+1", "eV": {"HSE06": -0.15, "HISS": -0.07, "TASK": -0.45, "r²SCAN": -0.32}, "against Si": {"under the valence edge": ["HSE06", "HISS", "TASK", "r²SCAN"]}, "in_HSE06": {"both_charges_can_be_the_lowest": true, "from the edges of Si, eV": {"over_valence": -0.15, "under_conduction": 1.28}, "from the edges of amorphous SiO₂, eV": {"over_valence": 3.4, "under_conduction": 4.08}, "from the edges of amorphous HfO₂, eV": {"over_valence": 2.71, "under_conduction": 2.84}, "at the fixed atoms of charge +2": {"vertical_level_eV": 0.1, "relaxation_energy_eV": 0.26}, "at the fixed atoms of charge +1": {"vertical_level_eV": -0.41, "relaxation_energy_eV": 0.26}, "eV in a cell of twice the area": -0.14}}, {"charges": "+1/0", "eV": {"HSE06": 0.02, "HISS": 0.31, "TASK": -0.16, "r²SCAN": -0.09}, "against Si": {"in the gap": ["HSE06", "HISS"], "under the valence edge": ["TASK", "r²SCAN"]}, "in_HSE06": {"both_charges_can_be_the_lowest": true, "that without the shift of the whole Si against the rest": 8.4, "from the edges of Si, eV": {"over_valence": 0.02, "under_conduction": 1.1}, "from the edges of amorphous SiO₂, eV": {"over_valence": 3.57, "under_conduction": 3.9}, "from the edges of amorphous HfO₂, eV": {"over_valence": 2.89, "under_conduction": 2.66}, "at the fixed atoms of charge +1": {"vertical_level_eV": 0.58, "relaxation_energy_eV": 0.56}, "eV in a cell of twice the area": -0.03}}, {"charges": "0/−1", "eV": {"HSE06": 0.74, "HISS": 0.95, "TASK": 0.53, "r²SCAN": 0.41}, "against Si": {"in the gap": ["HSE06", "HISS", "TASK", "r²SCAN"]}, "in_HSE06": {"both_charges_can_be_the_lowest": true, "that without the shift of the whole Si against the rest": 8.5, "from the edges of Si, eV": {"over_valence": 0.74, "under_conduction": 0.39}, "from the edges of amorphous SiO₂, eV": {"over_valence": 4.29, "under_conduction": 3.19}, "from the edges of amorphous HfO₂, eV": {"over_valence": 3.6, "under_conduction": 1.95}, "at the fixed atoms of charge 0": {"vertical_level_eV": 1.01, "relaxation_energy_eV": 0.28}, "at the fixed atoms of charge −1": {"vertical_level_eV": 0.32, "relaxation_energy_eV": 0.41}, "eV in a cell of twice the area": 0.74}}, {"charges": "−1/−2", "eV": {"HSE06": 0.91, "HISS": 1.32, "TASK": 0.81, "r²SCAN": 0.72}, "against Si": {"in the gap": ["HSE06", "HISS", "TASK", "r²SCAN"]}, "in_HSE06": {"both_charges_can_be_the_lowest": true, "from the edges of Si, eV": {"over_valence": 0.91, "under_conduction": 0.22}, "from the edges of amorphous SiO₂, eV": {"over_valence": 4.46, "under_conduction": 3.01}, "from the edges of amorphous HfO₂, eV": {"over_valence": 3.78, "under_conduction": 1.78}, "at the fixed atoms of charge −1": {"vertical_level_eV": 1.22, "relaxation_energy_eV": 0.31}, "at the fixed atoms of charge −2": {"vertical_level_eV": 0.64, "relaxation_energy_eV": 0.27}, "eV in a cell of twice the area": 0.99}}], "U = E(q+1) + E(q−1) − 2E(q), in eV, by q": {"+1": {"HSE06": 0.18, "HISS": 0.39, "TASK": 0.29, "r²SCAN": 0.23}, "0": {"HSE06": 0.71, "HISS": 0.64, "TASK": 0.69, "r²SCAN": 0.5}, "−1": {"HSE06": 0.17, "HISS": 0.37, "TASK": 0.28, "r²SCAN": 0.31}}, "charge_states": [{"charge": "+2", "formation_energy_eV": {"HSE06": 3.9, "HISS": 4.06, "r²SCAN": 4.08}, "in_HSE06": {"net_spin_moment_mu_B": 0, "atoms": [{"atom": "Si71", "bonds_angstrom": {"Si63": 2.36, "Si59": 2.365, "Si81": 2.395}, "bond_angles_degrees": [97.1, 98.2, 108.3], "iao_charge": -0.05, "iao_charge_in_the_clean_stack": -0.01}, {"atom": "Si68", "bonds_angstrom": {"Si82": 2.312, "Si61": 2.312, "Si56": 2.338}, "bond_angles_degrees": [114.8, 118.7, 119.1], "iao_charge": 0.21, "iao_charge_in_the_clean_stack": 0.01}, {"atom": "Si49", "bonds_angstrom": {"Si37": 2.358, "Si53": 2.373, "Si50": 2.479}, "bond_angles_degrees": [100.3, 101.2, 108.2], "iao_charge": -0.02, "iao_charge_in_the_clean_stack": 0.0}, {"atom": "Si77", "bonds_angstrom": {"Si76": 2.257, "Si75": 2.392, "Si85": 2.468}, "bond_angles_degrees": [114.6, 121.6, 121.7], "iao_charge": 0.12, "iao_charge_in_the_clean_stack": -0.04}], "distances_across_the_defect_angstrom": {"Si71–Si49": 2.88, "Si71–Si68": 4.07, "Si68–Si49": 4.08, "Si71–Si77": 4.19, "Si49–Si77": 4.27, "Si68–Si77": 4.58}, "largest_move_of_a_host_atom_angstrom": {"within 5 Å": 0.53, "beyond": 0.3}, "localised_orbitals": [{"eV": 0.13, "spin": "both", "filling": 0.0, "share_on_the_near_atoms": 0.65, "largest_shares": {"Si68": 0.37}}, {"eV": 0.39, "spin": "both", "filling": 0.0, "share_on_the_near_atoms": 0.63, "largest_shares": {"Si77": 0.35, "Si76": 0.07, "Si87": 0.06}}, {"eV": 0.79, "spin": "both", "filling": 0.0, "share_on_the_near_atoms": 0.63, "largest_shares": {"Si49": 0.18, "Si71": 0.16, "Si50": 0.07, "Si81": 0.05}}], "included_correction_for_periodic_images_eV": -0.2, "near_atoms_angstrom": {"Si71": [-0.98, 1.64, -0.4], "Si49": [1.07, 0.2, -1.81], "Si68": [-1.57, -2.37, -0.06], "Si77": [1.55, -0.12, 2.42], "Si81": [-2.39, 1.76, 1.53], "Si76": [2.46, -2.03, 1.62], "Si50": [2.54, -1.8, -1.9], "Si63": [0.06, 3.74, -0.13], "Si59": [-2.67, 1.86, -2.05], "Si82": [-2.61, -2.02, 1.97], "Si53": [2.69, 1.93, -1.98], "Si37": [-0.06, 0.03, -3.87], "Si75": [2.8, 1.86, 1.94], "Si56": [-2.76, -1.95, -2.03], "Si61": [0.01, -4.05, -0.23], "Si85": [-0.2, -0.15, 4.16], "Si83": [-3.84, -0.07, 1.69]}}, "change of HSE06's formation energy in a cell of twice the area, eV": 0.07, "higher_forms_without_the_electronic_search": {"r²SCAN": [{"eV_higher": 0.38, "net_spin_moment_mu_B": 0, "new_bonds_angstrom": {"Si49–Si71": 2.62, "Si71–Si77": 2.48}, "broken_bonds_angstrom": {"Si59–Si71": 3.67}}, {"eV_higher": 0.5, "net_spin_moment_mu_B": 0, "new_bonds_angstrom": {"Si77–Si92": 2.4, "Si85–H104": 1.73}}, {"eV_higher": 1.19, "net_spin_moment_mu_B": 0, "new_bonds_angstrom": {"Si49–Si71": 2.59, "Si77–Si81": 2.55}, "broken_bonds_angstrom": {"Si80–Si81": 4.35}}]}}, {"charge": "+1", "formation_energy_eV": {"HSE06": 3.75, "HISS": 3.99, "r²SCAN": 3.76}, "in_HSE06": {"net_spin_moment_mu_B": 1, "atoms": [{"atom": "Si71", "bonds_angstrom": {"Si63": 2.358, "Si59": 2.373, "Si81": 2.407}, "bond_angles_degrees": [96.6, 96.6, 107.4], "iao_charge": -0.03, "iao_charge_in_the_clean_stack": -0.01}, {"atom": "Si68", "bonds_angstrom": {"Si61": 2.324, "Si82": 2.342, "Si56": 2.359}, "bond_angles_degrees": [108.2, 111.3, 111.3], "iao_charge": -0.05, "iao_charge_in_the_clean_stack": 0.01}, {"atom": "Si49", "bonds_angstrom": {"Si37": 2.365, "Si53": 2.375, "Si50": 2.495}, "bond_angles_degrees": [99.4, 99.9, 107.4], "iao_charge": 0.0, "iao_charge_in_the_clean_stack": 0.0}, {"atom": "Si77", "bonds_angstrom": {"Si76": 2.254, "Si75": 2.393, "Si85": 2.464}, "bond_angles_degrees": [115.0, 121.4, 121.6], "iao_charge": 0.13, "iao_charge_in_the_clean_stack": -0.04}], "distances_across_the_defect_angstrom": {"Si71–Si49": 2.78, "Si68–Si49": 3.72, "Si71–Si68": 3.74, "Si71–Si77": 4.17, "Si49–Si77": 4.23, "Si68–Si77": 4.27}, "largest_move_of_a_host_atom_angstrom": {"within 5 Å": 0.54, "beyond": 0.3}, "hirshfeld_spins": {"Si68": 0.48}, "hyperfine_couplings_MHz": [{"atom": "Si68", "isotope": "Si-29", "isotropic": -289.6, "principal_values": [-411.1, -229.3, -228.4]}, {"atom": "Si71", "isotope": "Si-29", "isotropic": -43.6, "principal_values": [-46.5, -42.6, -41.8]}, {"atom": "Si70", "isotope": "Si-29", "isotropic": -34.0, "principal_values": [-42.1, -30.4, -29.4]}, {"atom": "Si49", "isotope": "Si-29", "isotropic": -31.2, "principal_values": [-36.2, -29.4, -28.1]}], "localised_orbitals": [{"eV": -0.4, "spin": "up", "filling": 1.0, "share_on_the_near_atoms": 0.56, "largest_shares": {"Si68": 0.27, "Si49": 0.04}}, {"eV": 0.57, "spin": "down", "filling": 0.0, "share_on_the_near_atoms": 0.62, "largest_shares": {"Si77": 0.3, "Si76": 0.07, "Si87": 0.06, "Si68": 0.05}}, {"eV": 0.62, "spin": "up", "filling": 0.0, "share_on_the_near_atoms": 0.62, "largest_shares": {"Si77": 0.36, "Si76": 0.07, "Si87": 0.07}}, {"eV": 0.82, "spin": "down", "filling": 0.0, "share_on_the_near_atoms": 0.68, "largest_shares": {"Si68": 0.28, "Si77": 0.06, "Si49": 0.06, "Si71": 0.05}}], "included_correction_for_periodic_images_eV": -0.07, "near_atoms_angstrom": {"Si71": [-0.94, 1.63, -0.42], "Si49": [1.05, 0.23, -1.77], "Si68": [-1.33, -2.07, -0.06], "Si77": [1.56, -0.13, 2.41], "Si81": [-2.38, 1.74, 1.51], "Si76": [2.47, -2.03, 1.62], "Si50": [2.53, -1.78, -1.88], "Si63": [0.05, 3.75, -0.14], "Si82": [-2.59, -2.06, 1.91], "Si59": [-2.66, 1.86, -2.05], "Si37": [-0.06, 0.04, -3.85], "Si53": [2.69, 1.93, -1.98], "Si75": [2.8, 1.86, 1.93], "Si56": [-2.72, -1.96, -1.96], "Si61": [-0.04, -3.99, -0.22], "Si85": [-0.2, -0.17, 4.14], "Si83": [-3.82, -0.09, 1.69]}}, "change of HSE06's formation energy in a cell of twice the area, eV": 0.09, "higher_forms_without_the_electronic_search": {"r²SCAN": [{"eV_higher": 0.05, "net_spin_moment_mu_B": 1}, {"eV_higher": 0.36, "net_spin_moment_mu_B": 1, "new_bonds_angstrom": {"Si49–Si71": 2.58, "Si71–Si77": 2.48}, "broken_bonds_angstrom": {"Si59–Si71": 3.64}}, {"eV_higher": 0.43, "net_spin_moment_mu_B": 1, "new_bonds_angstrom": {"Si71–Si77": 2.51}, "broken_bonds_angstrom": {"Si59–Si71": 3.36}}]}}, {"charge": "0", "formation_energy_eV": {"HSE06": 3.77, "HISS": 4.31, "r²SCAN": 3.68}, "in_HSE06": {"net_spin_moment_mu_B": 0, "atoms": [{"atom": "Si71", "bonds_angstrom": {"Si63": 2.359, "Si59": 2.361, "Si81": 2.417}, "bond_angles_degrees": [95.7, 98.6, 107.7], "iao_charge": 0.0, "iao_charge_in_the_clean_stack": -0.01}, {"atom": "Si68", "bonds_angstrom": {"Si82": 2.346, "Si61": 2.37, "Si56": 2.549}, "bond_angles_degrees": [96.2, 99.5, 108.1], "iao_charge": -0.01, "iao_charge_in_the_clean_stack": 0.01}, {"atom": "Si49", "bonds_angstrom": {"Si37": 2.348, "Si53": 2.359, "Si50": 2.525}, "bond_angles_degrees": [98.7, 99.8, 107.5], "iao_charge": -0.03, "iao_charge_in_the_clean_stack": 0.0}, {"atom": "Si77", "bonds_angstrom": {"Si76": 2.331, "Si85": 2.504, "Si75": 2.599}, "bond_angles_degrees": [96.2, 107.6, 114.4], "iao_charge": -0.03, "iao_charge_in_the_clean_stack": -0.04}], "distances_across_the_defect_angstrom": {"Si71–Si49": 2.76, "Si68–Si77": 2.85, "Si71–Si68": 3.59, "Si71–Si77": 3.62, "Si68–Si49": 3.63, "Si49–Si77": 3.74}, "largest_move_of_a_host_atom_angstrom": {"within 5 Å": 0.54, "beyond": 0.27}, "localised_orbitals": [{"eV": 0.99, "spin": "both", "filling": 0.0, "share_on_the_near_atoms": 0.67, "largest_shares": {"Si77": 0.16, "Si68": 0.15, "Si75": 0.06, "Si56": 0.05}}, {"eV": 1.3, "spin": "both", "filling": 0.0, "share_on_the_near_atoms": 0.61, "largest_shares": {"Si49": 0.14, "Si71": 0.13, "Si50": 0.06, "Si68": 0.04}}], "included_correction_for_periodic_images_eV": 0.0, "near_atoms_angstrom": {"Si71": [-0.93, 1.76, -0.46], "Si68": [-1.02, -1.76, 0.3], "Si77": [0.88, -0.34, 1.88], "Si49": [1.05, 0.37, -1.79], "Si81": [-2.38, 1.75, 1.47], "Si75": [2.52, 1.68, 1.79], "Si56": [-2.52, -1.76, -1.76], "Si50": [2.54, -1.67, -1.86], "Si76": [2.51, -2.0, 1.79], "Si61": [0.01, -3.85, -0.13], "Si37": [-0.02, 0.15, -3.87], "Si63": [0.05, 3.88, -0.16], "Si82": [-2.64, -2.07, 1.96], "Si59": [-2.66, 1.98, -2.05], "Si53": [2.71, 2.03, -2.02], "Si85": [-0.35, -0.21, 4.06], "Si83": [-3.83, -0.08, 1.7]}}, "change of HSE06's formation energy in a cell of twice the area, eV": 0.03, "higher_forms_without_the_electronic_search": {"HSE06": [{"eV_higher": 0.11, "net_spin_moment_mu_B": 2}], "r²SCAN": [{"eV_higher": 0.01, "net_spin_moment_mu_B": 2}]}}, {"charge": "−1", "formation_energy_eV": {"HSE06": 4.51, "HISS": 5.26, "r²SCAN": 4.09}, "in_HSE06": {"net_spin_moment_mu_B": 1, "atoms": [{"atom": "Si71", "bonds_angstrom": {"Si63": 2.388, "Si81": 2.409, "Si59": 2.515}, "bond_angles_degrees": [89.7, 95.2, 97.0], "iao_charge": 0.05, "iao_charge_in_the_clean_stack": -0.01}, {"atom": "Si68", "bonds_angstrom": {"Si61": 2.331, "Si82": 2.346, "Si56": 2.356}, "bond_angles_degrees": [108.7, 110.3, 111.5], "iao_charge": -0.02, "iao_charge_in_the_clean_stack": 0.01}, {"atom": "Si49", "bonds_angstrom": {"Si37": 2.348, "Si53": 2.378, "Si50": 2.463}, "bond_angles_degrees": [99.0, 100.7, 106.4], "iao_charge": -0.07, "iao_charge_in_the_clean_stack": 0.0}, {"atom": "Si77", "bonds_angstrom": {"Si76": 2.409, "Si75": 2.435, "Si85": 2.466}, "bond_angles_degrees": [96.9, 106.1, 113.5], "iao_charge": -0.18, "iao_charge_in_the_clean_stack": -0.04}], "distances_across_the_defect_angstrom": {"Si71–Si49": 2.78, "Si71–Si77": 2.94, "Si71–Si68": 3.56, "Si49–Si77": 3.69, "Si68–Si49": 3.7, "Si68–Si77": 3.73}, "largest_move_of_a_host_atom_angstrom": {"within 5 Å": 0.73, "beyond": 0.18}, "hirshfeld_spins": {"Si68": 0.47}, "hyperfine_couplings_MHz": [{"atom": "Si68", "isotope": "Si-29", "isotropic": -308.6, "principal_values": [-429.5, -248.7, -247.5]}, {"atom": "Si71", "isotope": "Si-29", "isotropic": -54.3, "principal_values": [-57.0, -53.2, -52.8]}, {"atom": "Si70", "isotope": "Si-29", "isotropic": -39.7, "principal_values": [-47.8, -36.2, -35.2]}, {"atom": "Si49", "isotope": "Si-29", "isotropic": -19.3, "principal_values": [-21.6, -18.7, -17.6]}], "localised_orbitals": [{"eV": 0.05, "spin": "up", "filling": 1.0, "share_on_the_near_atoms": 0.66, "largest_shares": {"Si68": 0.32}}, {"eV": 0.32, "spin": "up", "filling": 1.0, "share_on_the_near_atoms": 0.65, "largest_shares": {"Si77": 0.19, "Si49": 0.11, "Si81": 0.06, "Si59": 0.06}}, {"eV": 0.33, "spin": "down", "filling": 1.0, "share_on_the_near_atoms": 0.66, "largest_shares": {"Si77": 0.2, "Si49": 0.11, "Si59": 0.06, "Si81": 0.06}}, {"eV": 1.26, "spin": "down", "filling": 0.0, "share_on_the_near_atoms": 0.68, "largest_shares": {"Si68": 0.33, "Si71": 0.05}}, {"eV": 1.54, "spin": "up", "filling": 0.0, "share_on_the_near_atoms": 0.59, "largest_shares": {"Si71": 0.14, "Si49": 0.12, "Si77": 0.06, "Si50": 0.05}}, {"eV": 1.58, "spin": "down", "filling": 0.0, "share_on_the_near_atoms": 0.58, "largest_shares": {"Si71": 0.13, "Si49": 0.1, "Si59": 0.05, "Si77": 0.05}}], "included_correction_for_periodic_images_eV": -0.04, "near_atoms_angstrom": {"Si71": [-0.76, 1.45, -0.13], "Si49": [1.07, 0.16, -1.78], "Si77": [0.93, 0.16, 1.91], "Si68": [-1.32, -2.07, -0.06], "Si81": [-2.42, 1.79, 1.58], "Si76": [2.37, -1.75, 1.7], "Si59": [-2.53, 1.8, -1.89], "Si50": [2.56, -1.79, -1.91], "Si63": [0.06, 3.69, -0.09], "Si75": [2.68, 1.85, 1.93], "Si82": [-2.6, -2.04, 1.9], "Si53": [2.69, 1.89, -1.99], "Si37": [-0.01, 0.02, -3.86], "Si56": [-2.72, -1.97, -1.95], "Si61": [-0.02, -4.01, -0.2], "Si85": [-0.23, -0.08, 4.07], "Si83": [-3.83, -0.07, 1.71]}}, "change of HSE06's formation energy in a cell of twice the area, eV": 0.03}, {"charge": "−2", "formation_energy_eV": {"HSE06": 5.42, "HISS": 6.58, "r²SCAN": 4.81}, "in_HSE06": {"net_spin_moment_mu_B": 0, "atoms": [{"atom": "Si71", "bonds_angstrom": {"Si63": 2.416, "Si81": 2.429, "Si59": 2.572}, "bond_angles_degrees": [86.3, 92.8, 93.4], "iao_charge": 0.08, "iao_charge_in_the_clean_stack": -0.01}, {"atom": "Si68", "bonds_angstrom": {"Si61": 2.356, "Si56": 2.377, "Si82": 2.378}, "bond_angles_degrees": [99.8, 101.6, 101.7], "iao_charge": -0.27, "iao_charge_in_the_clean_stack": 0.01}, {"atom": "Si49", "bonds_angstrom": {"Si37": 2.356, "Si53": 2.377, "Si50": 2.467}, "bond_angles_degrees": [98.9, 99.6, 105.9], "iao_charge": -0.04, "iao_charge_in_the_clean_stack": 0.0}, {"atom": "Si77", "bonds_angstrom": {"Si76": 2.408, "Si75": 2.431, "Si85": 2.483}, "bond_angles_degrees": [97.5, 105.1, 113.2], "iao_charge": -0.13, "iao_charge_in_the_clean_stack": -0.04}], "distances_across_the_defect_angstrom": {"Si71–Si49": 2.67, "Si71–Si77": 2.8, "Si71–Si68": 3.19, "Si68–Si49": 3.4, "Si68–Si77": 3.47, "Si49–Si77": 3.61}, "largest_move_of_a_host_atom_angstrom": {"within 5 Å": 0.86, "beyond": 0.21}, "localised_orbitals": [{"eV": 0.57, "spin": "both", "filling": 1.0, "share_on_the_near_atoms": 0.65, "largest_shares": {"Si77": 0.17, "Si59": 0.09, "Si49": 0.08, "Si81": 0.06}}, {"eV": 0.66, "spin": "both", "filling": 1.0, "share_on_the_near_atoms": 0.7, "largest_shares": {"Si68": 0.29, "Si63": 0.06, "Si49": 0.05, "Si71": 0.05}}, {"eV": 1.83, "spin": "both", "filling": 0.0, "share_on_the_near_atoms": 0.53, "largest_shares": {"Si71": 0.12, "Si49": 0.1, "Si59": 0.05, "Si50": 0.05}}], "included_correction_for_periodic_images_eV": -0.16, "near_atoms_angstrom": {"Si71": [-0.67, 1.36, -0.09], "Si49": [1.07, 0.17, -1.74], "Si77": [0.94, 0.18, 1.87], "Si68": [-1.14, -1.8, -0.07], "Si81": [-2.4, 1.76, 1.56], "Si76": [2.37, -1.75, 1.69], "Si59": [-2.5, 1.77, -1.86], "Si50": [2.56, -1.79, -1.89], "Si63": [0.04, 3.67, -0.08], "Si82": [-2.56, -2.07, 1.81], "Si75": [2.7, 1.86, 1.92], "Si37": [-0.01, 0.01, -3.82], "Si56": [-2.68, -2.0, -1.87], "Si53": [2.7, 1.89, -1.99], "Si61": [-0.1, -3.91, -0.2], "Si85": [-0.23, -0.08, 4.04], "Si83": [-3.81, -0.1, 1.71]}}, "change of HSE06's formation energy in a cell of twice the area, eV": 0.11}], "charges_tried_and_not_held": {"HSE06": {"−3": "the charge or a change of bonds went elsewhere in the stack"}, "r²SCAN": {"+4": "a hole lay in the stack's own filled states, wholly or in part", "+3": "a hole lay in the stack's own filled states, wholly or in part", "−3": "the charge or a change of bonds went elsewhere in the stack", "−4": "an electron lay in the stack's own empty states, wholly or in part"}}, "agreement_of_the_functionals": {"formation_energies_of_one_sign": "5 of 5"}, "run_times": ["r²SCAN relaxation in our DFT code, 72 runs (289 to 290 atoms): 198 to 4,885 s each on 16 vCPUs (AMD EPYC, Intel Xeon, Intel Xeon 6975P-C).", "search of the defect's forms with the learned potential PET-MAD, 2 runs (289 atoms): 382 to 568 s each on 16 vCPUs (AMD EPYC).", "r²SCAN single point with a search for lower states in our DFT code, 6 runs (289 to 290 atoms): 184 to 523 s each on 32 vCPUs (AMD EPYC).", "r²SCAN rough single points on the proposed forms in our DFT code, 5 runs (289 atoms): 206 to 693 s each on 16 vCPUs (AMD EPYC, Intel Xeon).", "relaxations with a learned potential, and not DFT, 10 runs (289 atoms): 6 to 13 s each on one shared H100.", "HSE06 relaxation in our DFT code (290 atoms): 464 s on 32 vCPUs (AMD EPYC).", "HSE06 single point with a search for lower states in our DFT code (290 atoms): 86 s on one H200.", "HSE06 relaxation in our DFT code, 13 runs (289 to 580 atoms): 25 to 329 s each on one H100.", "HSE06 single point with a search for lower states in our DFT code, 12 runs (289 atoms): 61 to 109 s each on one H100.", "HISS single point with a search for lower states in our DFT code, 5 runs (289 atoms): 82 to 95 s each on one H100.", "HISS single point with a search for lower states in our DFT code (290 atoms): 100 s on one H200.", "TASK single point with a search for lower states in our DFT code, 5 runs (289 atoms): 20 to 35 s each on one H100.", "TASK single point with a search for lower states in our DFT code (290 atoms): 185 s on 32 vCPUs (AMD EPYC)."]}